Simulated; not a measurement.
{"series": "Capture at the levels of Pt_Ti in tetragonal SrTiO₃", "what_changes": "the charge", "about": "These values are gathered from the members' own records, and the series may have further members that aren't given here. A pair of members is compared in the methods that have both. The methods disagree on it if two put it in opposite orders, each by more than any stated margin, and it's otherwise too close to tell if one is within that margin. Signs are counted likewise. A percentage is null where the mean size is within the margin. Agreement between methods doesn't show that they're right.", "quantities": [{"quantity": "the level above the valence band, in eV", "methods_and_checks": ["DFT, in supercells of 120 to 224 sites, with the screened hybrid HSE06, r²SCAN with 1/ε∞ of exact exchange (DD-r²SCAN), the middle-range hybrid HISS and plain r²SCAN. Each has its own band edges and its own curves, along the line between the two charges' minima. A small v is a vacancy. HSE06's levels passed their lab check, missing 55 measured ones, mostly in Si, Ge and GaN, by 0.13 eV on average (10% of the gap), while HISS's and r²SCAN's failed it. HSE06's differences within a host missed by 0.14 eV, nearly their own mean size, its only three in oxides were about 0.4 eV too shallow, and no gate oxide or silicon nitride was checked."], "members": [{"member": "(+1/0)", "note": "Its own record has further notes.", "HSE06": 0.58, "DD-r²SCAN": 0.78, "HISS": 0.81, "r²SCAN": 0.2}, {"member": "(0/-1)", "note": "Its own record has further notes. It's outside the gap in r²SCAN.", "HSE06": 3.27, "DD-r²SCAN": 3.45, "HISS": 3.75, "r²SCAN": 2.67}], "agreement": {"margin": 0.03, "all methods": {"on_each_member's_sign": {"agree": 2, "disagree": 0}, "on_each_pair's_order": {"disagree": 0}}, "DD-r²SCAN against HSE06": {"on_each_member's_sign": {"agree": 2, "disagree": 0}, "on_each_pair's_order": {"disagree": 0}, "mean_difference": 0.19, "mean_absolute_difference_as_percent_of_the_mean_size": 9.9, "mean_absolute_difference_in_changes_between_members_as_percent_of_their_mean_size": 0.7}, "HISS against HSE06": {"on_each_member's_sign": {"agree": 2, "disagree": 0}, "on_each_pair's_order": {"disagree": 0}, "mean_difference": 0.355, "mean_absolute_difference_as_percent_of_the_mean_size": 18.4, "mean_absolute_difference_in_changes_between_members_as_percent_of_their_mean_size": 9.3}, "r²SCAN against HSE06": {"on_each_member's_sign": {"agree": 2, "disagree": 0}, "on_each_pair's_order": {"disagree": 0}, "mean_difference": -0.49, "mean_absolute_difference_as_percent_of_the_mean_size": 25.5, "mean_absolute_difference_in_changes_between_members_as_percent_of_their_mean_size": 8.2}}}, {"quantity": "the mean of the two charges' relaxation energies, in eV", "methods_and_checks": ["DFT, in supercells of 120 to 224 sites, with the screened hybrid HSE06, r²SCAN with 1/ε∞ of exact exchange (DD-r²SCAN), the middle-range hybrid HISS and plain r²SCAN. Each has its own band edges and its own curves, along the line between the two charges' minima. A small v is a vacancy. These missed their lab check: 20 in HSE06, mostly in GaN, were too large by 0.17 eV on average (53% of their mean), as an offset and not a factor, though changes within a host were good to 28%."], "members": [{"member": "(+1/0)", "note": "Its own record has further notes. r²SCAN's rests on an extended curve.", "HSE06": 0.81, "DD-r²SCAN": 0.81, "HISS": 0.91, "r²SCAN": 0.67}, {"member": "(0/-1)", "note": "Its own record has further notes. HSE06's, DD-r²SCAN's, HISS's and r²SCAN's rest on an extended curve.", "HSE06": 1.38, "DD-r²SCAN": 1.4, "HISS": 1.54}]}, {"quantity": "the classical barrier to capturing an electron, in eV, where the level is in the gap and the curves give one under 2.5", "methods_and_checks": ["DFT, in supercells of 120 to 224 sites, with the screened hybrid HSE06, r²SCAN with 1/ε∞ of exact exchange (DD-r²SCAN), the middle-range hybrid HISS and plain r²SCAN. Each has its own band edges and its own curves, along the line between the two charges' minima. A small v is a vacancy. These missed their lab check: half of 16 in HSE06 were 0.12 to 2.3 eV where the measured activation energy is under 0.09, so a high one doesn't show that the real capture is slow."], "members": [{"member": "(+1/0)", "note": "Its own record has further notes."}, {"member": "(0/-1)", "note": "Its own record has further notes. HSE06's and DD-r²SCAN's rest on an extended curve."}]}, {"quantity": "the classical barrier to capturing a hole, in eV, where the level is in the gap and the curves give one under 2.5", "methods_and_checks": ["DFT, in supercells of 120 to 224 sites, with the screened hybrid HSE06, r²SCAN with 1/ε∞ of exact exchange (DD-r²SCAN), the middle-range hybrid HISS and plain r²SCAN. Each has its own band edges and its own curves, along the line between the two charges' minima. A small v is a vacancy. These missed their lab check: half of 16 in HSE06 were 0.12 to 2.3 eV where the measured activation energy is under 0.09, so a high one doesn't show that the real capture is slow."], "members": [{"member": "(+1/0)", "note": "Its own record has further notes. HSE06's, DD-r²SCAN's and r²SCAN's rest on an extended curve.", "HSE06": 0.02, "DD-r²SCAN": 0.0, "HISS": 0.0, "r²SCAN": 0.08}, {"member": "(0/-1)", "note": "Its own record has further notes."}]}]}